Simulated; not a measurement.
{"formula": "Ba2TeS4", "space_group": "P2_1/m", "property": "orbital make-up of the electronic states", "method": {"name": "r²SCAN+rVV10, with Löwdin's projections of the states", "program": "our DFT code", "known_error": "In our tests on 61 crystals, our DFT code and VASP agreed within 0.05 eV on a centre and 1 point on a share nine times in ten, but another choice of orbitals often changes a share by 10 to 60% of itself, and typically moves a centre by 0.1 eV, or by 0.3 for an early metal's d and 0.7 for a metal's p."}, "notes": ["Our DFT code projects the states on free atoms' orbitals, made orthogonal by Löwdin's method, and our own script averages over energy, so counts and shares are approximate.", "A shell's centre is the mean energy of the middle 80% of its filled states, over all its element's atoms, and its marks are the means around their 10% and 90% points. Its count includes its share of the bonds, so a formally empty shell has one too.", "Energies are from the valence-band top, and states are counted down to −17 eV. A shell may have gaps between its marks, so its centre is a mean and needn't be a level. Weight in a distant band can pull a mark far out, and the centre too.", "The shares of the highest filled and the lowest empty state are means over any states that are degenerate with them. Those within 0.3 eV can differ, since a flatter band nearby can outweigh that state.", "The rest of the states lies in shells that aren't named, such as most elements' outer s, or in no orbital, as between the atoms. Most metals' empty p shells aren't projected on, so their neighbours' counts and shares take in part of that weight.", "The empty d shell of Ba is projected on for the shares, and not for the counts.", "The d shell of Ba is wide enough to take in part of the neighbours' states, so its weight in the filled states can be too high.", "These states are calculated without spin–orbit coupling, which would split Ba 5p and Te 5p.", "The remaining notes are on the crystal's structure and ground state.", "The gap in r²SCAN+rVV10 is typically 20 to 30% too narrow, by our tests."], "structure": {"cell": {"a": 7.162, "b": 6.627, "c": 8.965, "beta": 108.8}, "sites": [["Ba", "2e", 0.096, 0.25, 0.4153], ["Ba", "2e", 0.727, 0.25, 0.9377], ["Te", "2e", 0.5358, 0.25, 0.3425], ["S", "2e", 0.1999, 0.25, 0.0945], ["S", "2e", 0.8107, 0.25, 0.6142], ["S", "4f", 0.3143, 0.0132, 0.7531]], "relaxed_in": "r²SCAN+rVV10", "starting_structure": "a calculated one from the Alexandria database"}, "values": {"filled_shells": {"Ba 5p": {"electrons_per_atom": 6.0, "centre_eV": -12.25, "lower_mark_eV": -12.9, "upper_mark_eV": -11.3}, "Te 5s": {"electrons_per_atom": 1.8, "centre_eV": -12.11, "lower_mark_eV": -15.0, "upper_mark_eV": -5.7}, "Te 5p": {"electrons_per_atom": 3.3, "centre_eV": null, "lower_mark_eV": null, "upper_mark_eV": -2.7}, "S 3p": {"electrons_per_atom": 5.0, "centre_eV": -1.82, "lower_mark_eV": -4.8, "upper_mark_eV": -0.5}}, "shares_within_0.3_eV_of_the_valence_band_top_percent": {"S 3p": 82, "Te 5p": 6, "Ba 5d": 6, "Te 5s": 4, "the rest": 3}, "shares_within_0.3_eV_of_the_conduction_band_bottom_percent": {"S 3p": 35, "Te 5p": 32, "Ba 5d": 17, "Te 5s": 4, "the rest": 12}, "shares_of_the_highest_filled_state_percent": {"S 3p": 85, "Te 5p": 5, "Te 5s": 4, "Ba 5d": 1, "the rest": 3}, "shares_of_the_lowest_empty_state_percent": {"S 3p": 33, "Te 5p": 25, "Ba 5d": 15, "Te 5s": 14, "the rest": 13}}, "ground_state": {"method": "r²SCAN+rVV10", "program": "our DFT code", "energy_above_hull_meV_per_atom": 59, "magnetic_order": "none"}, "notes_on_the_results": {"notes": ["Part of Te 5p lies far down, among the s bands, which pull its lower mark down to −12.2 eV, and can pull its centre too, which comes out at −5.30 eV, so neither is given as a value.", "The highest energy at which Ba 5p holds most of the states is −11.66 eV, with no empty range between that and the next filled states."]}, "run_times": {"this_property": ["Our DFT code, r²SCAN+rVV10 single point with density of states, 2 runs (14 atoms, 48 k-points, 504-point k-mesh for the density of states): 34 to 37 s each on 16 vCPUs (AMD EPYC).", "Of these, the runs added for the analysis of the shells (methods run: r²SCAN+rVV10) used 9.1 vCPU-minutes.", "Of these, the runs added for the analysis of the band edges (methods run: r²SCAN+rVV10) used 9.9 vCPU-minutes.", "A calculation may also rest on runs that weren't added for it."]}}